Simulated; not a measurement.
{"fragment": "cyclo[C(CH2CH3)CH2CH2CH2CH]", "formula": "C7H12", "face": "NiSi(111)", "about": "Part of a network of reactions for the thermal atomic layer deposition of NiSi on itself. The slab was cut from the crystal at rev-vdW-DF2's lattice (a = 5.156, b = 3.364, c = 5.600 Å), and is 8.2 Å thick, with its lowest 57% of atoms held and Ni and Si outermost. In rev-vdW-DF2 it had the lowest surface energy, by only 1 to 3%, of 39 endings of 9 low-index faces that aren't polar, each in its smallest cell, at chemical potentials midway between those of the film's equilibria with its two neighbouring solids. In rev-vdW-DF2's tests of this slab with Cl, CO and an adatom, a finer k-mesh than the energies' moved an energy of adsorption by up to 0.01 eV (0.8%), a wider cell (where the site was the same) by 0.009 eV (0.7%), and more held layers by 0.03 eV (2.3%), where the percentages are of those energies' mean size.", "method": "Plane-wave PAW DFT. rev-vdW-DF2 made the structures and vibrations, from starts that learned potentials proposed, and r²SCAN+rVV10, optB88-vdW and RPBE are single points on those structures. optB88-vdW is close kin to rev-vdW-DF2, so their agreement shows little, and RPBE has no dispersion, so it binds large fragments too weakly. A star marks what is adsorbed. Each fragment is alone in its cell on a clean face, where a film that grows is crowded and rough. Energies are electronic, with no zero-point energy unless they say so. The slab is Ni42Si48, with its lowest 51 atoms held, in a cell of 1.16 nm² by 25 Å, with a dipole correction. Its k-mesh is 2×2 shifted for structures and 3×3 shifted for energies, which are extrapolated from a Gaussian smearing of 0.2 eV. Each energy had a search for lower electronic states. rev-vdW-DF2's also tested for a magnet, and the other methods have spin only where it found one. Free molecules and solids were relaxed in rev-vdW-DF2 too, in cells and meshes of their own, and each method has one cutoff for them and the slab. Atoms count as bonded within 1.22 times the sum of their covalent radii plus 0.1 Å, and hollows of different stacking aren't told apart. Wavenumbers are with the slab held still, so by the reduced mass the stretch of a bond to one of its atoms is too low, by up to about half where that atom is much the lighter.", "search": "The learned potential PET-MAD relaxed 112 starts, which were made by docking it at random sites. It then tried 96 changes to the lowest. Another learned potential relaxed 144 more starts. DFT relaxed 4 of the proposed structures.", "known_errors": ["Against 9 binding energies of H, O and small molecules on Ru, Rh and Ir, derived from measurements, the mean absolute error was 0.33 eV (29% of the mean size) in rev-vdW-DF2, 0.49 (43%) in r²SCAN+rVV10, 0.33 (29%) in optB88-vdW and 0.29 (25%) in RPBE. In rev-vdW-DF2, all of them were too strong. RPBE's error is mostly that of NH₃ and two alkanes, which it binds too weakly or not at all. In rev-vdW-DF2, 7 differences between them of over 0.2 eV (0.61 on average) were 25% off, and 100% had the right sign. So rev-vdW-DF2 missed our pass mark (0.2 eV and 25%, with differences under 50% off and 85% right in sign). Trends between faces are barely tested. No measured case had a halogen, a precursor or a large ligand, or was on Mo or a compound.", "A random 75 early fragments were searched again, about three times as hard and from another seed. In rev-vdW-DF2 that found a state over 0.1 eV lower (3% of a mean formation energy) in 6 of them, by at most 0.8 eV. The larger ones among them had had about 50 to 65 starts on PET-MAD, where later ones have 112."], "adsorption_energy_eV": {"reaction": "cyclo[C(CH2CH3)CH2CH2CH2CH](g) → cyclo[C(CH2CH3)CH2CH2CH2CH]*", "rev-vdW-DF2": -1.64, "r²SCAN+rVV10": -1.84, "optB88-vdW": -1.7, "RPBE": -0.22, "range": "1.62 eV, 120% of their mean size (0.20 eV without RPBE)", "signs": "agree"}, "formation_energy_eV": {"reaction": "7 CH4(g) → cyclo[C(CH2CH3)CH2CH2CH2CH]* + 8 H2(g)", "rev-vdW-DF2": 4.24, "r²SCAN+rVV10": 4.81, "optB88-vdW": 4.18, "RPBE": 6.58, "range": "2.40 eV, 48% of their mean size (0.63 eV without RPBE)", "signs": "agree"}, "desorption": {"about": "Whole, by detailed balance with an ideal gas, assuming that every collision sticks with no barrier, on 15 sites a nm². It may react sooner. The adsorbate's atoms vibrate harmonically on a rigid slab, with imaginary modes and those under 50 cm⁻¹ raised to that, which understates the entropy of what is loosely bound.", "°C": [200, 300, 400], "rev-vdW-DF2_zero_point_change_on_adsorbing_eV": 0.02, "free_energy_of_adsorption_at_10_Pa_eV": {"rev-vdW-DF2": [-0.19, 0.11, 0.4], "r²SCAN+rVV10": [-0.39, -0.09, 0.21], "optB88-vdW": [-0.24, 0.06, 0.35]}, "log10_rate_constant_per_s": {"rev-vdW-DF2": [1.9, 4.8, 6.9], "r²SCAN+rVV10": [-0.2, 3.1, 5.4], "optB88-vdW": [1.4, 4.4, 6.5], "range": [2.1, 1.7, 1.5]}, "unbound_at_this_structure_or_too_weakly_bound_for_a_rate_in": ["RPBE"]}, "in_rev-vdW-DF2": {"bonded": "C to 1 Si (×2)", "bonds_to_the_slab_Å": {"C8–Si(s)": [1.96], "C9–Si(s)": [1.98]}, "own_bonds_Å": {"C1–C5": 1.53, "C5–C8": 1.55, "C8–C9": 1.57, "C9–C11": 1.54, "C11–C14": 1.53, "C8–C17": 1.56, "C14–C17": 1.53}, "bader_charge_e": -1.13, "bader_charges_e": {"C1": 0.02, "C5": 0.05, "C8": -0.58, "C9": -0.58, "C11": 0.04, "C14": 0.04, "C17": 0.03}, "work_function_eV": {"clean": 4.92, "with_it": 4.36}, "largest_move_of_a_slab_atom_Å": 0.45, "wavenumbers_cm-1": "64 78 111 132 160 180 205 257 278 287 349 476 514 568 660 750 792 821 848 899 909 914 985 995 1019 1044 1056 1063 1114 1141 1157 1198 1220 1256 1272 1279 1290 1301 1362 1414 1417 1425 1434 1439 1443 2874 2880 2901 2905 2915 2918 2930 2950 2951 2982 2990 3010", "poses_and_their_eV_above_it_on_the_structures_mesh": [["C to 1 Si (×2)", 0.0], ["C to 1 Si (×2)", 0.02], ["C to 1 Si (×2)", 0.05], ["C to 1 Si (×2)", 0.1]], "structure_Å": "C1 0.00 0.00 3.09; H2 0.07 0.94 3.66; H3 0.46 -0.80 3.69; H4 0.62 0.12 2.18; C5 -1.45 -0.35 2.74; H6 -1.47 -1.33 2.22; H7 -2.02 -0.50 3.68; C8 -2.22 0.69 1.90; C9 -3.73 0.28 1.77; H10 -3.85 -0.77 2.10; C11 -4.50 1.23 2.72; H12 -5.55 1.37 2.43; H13 -4.48 0.82 3.74; C14 -3.69 2.53 2.68; H15 -3.94 3.10 1.76; H16 -3.91 3.20 3.53; C17 -2.24 2.07 2.64; H18 -1.89 1.90 3.68; H19 -1.56 2.82 2.20; Si(s) -1.48 0.80 0.09; Si(s) -4.52 0.22 -0.04"}, "run_times": ["a search for a fragment's poses with the learned potential PET-MAD (109 atoms): 1,063 s on 16 vCPUs (AMD EPYC).", "relaxations with a learned potential, and not DFT (109 atoms): 33 s on one shared H100.", "rev-vdW-DF2 relaxation of a slab, 5 runs (90 to 109 atoms): 40 to 279 s each on 16 vCPUs (AMD EPYC).", "rev-vdW-DF2 single point on a slab, with a search for lower electronic states, 3 runs (90 to 109 atoms): 27 to 383 s each on 16 vCPUs (AMD EPYC).", "r²SCAN+rVV10 single point on a slab, with a search for lower electronic states, 2 runs (90 to 109 atoms): 126 to 259 s each on 16 vCPUs (AMD EPYC).", "optB88-vdW single point on a slab, with a search for lower electronic states, 2 runs (90 to 109 atoms): 44 to 80 s each on 16 vCPUs (AMD EPYC).", "RPBE single point on a slab, with a search for lower electronic states, 2 runs (90 to 109 atoms): 29 to 68 s each on 16 vCPUs (AMD EPYC).", "rev-vdW-DF2 force constants of an adsorbate by finite differences in the DFT code, 4 runs (109 atoms): 397 to 809 s each on 16 vCPUs (AMD EPYC)."]}